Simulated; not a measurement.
{"formula": "CaAl7", "space_group": "Fm-3m", "property": "orbital make-up of the electronic states", "method": {"name": "r²SCAN, with Löwdin's projections of the states", "program": "our DFT code", "known_error": "In our tests on 61 crystals, our DFT code and VASP agreed within 0.05 eV on a centre and 1 point on a share nine times in ten, but another choice of orbitals often changes a share by 10 to 60% of itself, and typically moves a centre by 0.1 eV, or by 0.3 for an early metal's d and 0.7 for a metal's p."}, "notes": ["Our DFT code projects the states on free atoms' orbitals, made orthogonal by Löwdin's method, and our own script averages over energy, so counts and shares are approximate.", "A shell's centre is the mean energy of the middle 80% of its filled states, over all its element's atoms, and its marks are the means around their 10% and 90% points. Its count includes its share of the bonds, so a formally empty shell has one too.", "Energies are from the Fermi level, and states are counted down to −17 eV. A shell may have gaps between its marks, so its centre is a mean and needn't be a level. Weight in a distant band can pull a mark far out, and the centre too.", "Densities of states are of both spins, and are converged to about 5%, except beside narrow peaks and in dips. Those at the Fermi level are averaged over about 0.1 eV, so beside a steep edge they take in its tail.", "The rest of the states lies in shells that aren't named, such as most elements' outer s, or in no orbital, as between the atoms. Most metals' empty p shells aren't projected on, so their neighbours' counts and shares take in part of that weight.", "The empty d shell of Ca is projected on for the shares, and not for the counts.", "The d shell of Ca is wide enough to take in part of the neighbours' states, so its weight at the Fermi level can be too high."], "values": {"filled_shells": {"Al 3p": {"electrons_per_atom": 2.1, "centre_eV": -3.71, "lower_mark_eV": -8.0, "upper_mark_eV": -0.8}}, "states_at_the_fermi_level_per_eV_per_atom": 0.34, "mean_states_per_eV_per_atom_in_ranges_from_the_fermi_level": {"−1.5 to 0 eV": 0.36, "−0.3 to 0 eV": 0.29, "0 to 0.3 eV": 0.37, "0 to 1.5 eV": 0.41}, "shares_at_the_fermi_level_percent": {"Al 3p": 64, "Ca 3d": 11, "the rest": 25}, "states_at_the_fermi_level_per_eV_per_atom_of_its_element": {"Ca 3d": 0.29, "Al 3p": 0.25}}, "structure": {"cell": {"a": 8.301}, "sites": [["Ca", "4a", 0, 0, 0], ["Al", "4b", 0.5, 0.5, 0.5], ["Al", "24d", 0, 0.25, 0.25]], "relaxed_in": "r²SCAN", "starting_structure": "a calculated one from the Alexandria database"}, "ground_state": {"method": "r²SCAN", "program": "our DFT code", "energy_above_hull_meV_per_atom": 147, "magnetic_order": "none"}, "notes_on_the_results": {"notes": ["Within 1.5 eV of the Fermi level the density of states, per eV and atom and averaged over about 0.1 eV, is highest (0.50) at the lower end of that range. Within 1.5 eV of the Fermi level it is lowest (0.28) at −0.15 eV."]}, "run_times": {"this_property": ["Our DFT code, r²SCAN single point with density of states, 2 runs (8 atoms, 8×8×8 k-mesh, 14×14×14 k-mesh for the density of states): 18 to 19 s each on 4 vCPUs (Intel Xeon).", "Of these, the runs added for the analysis of the shells (methods run: r²SCAN) used 72 vCPU-seconds.", "Of these, the runs added for the analysis of the Fermi level (methods run: r²SCAN) used 76 vCPU-seconds.", "A calculation may also rest on runs that weren't added for it."]}}